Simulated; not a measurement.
{"formula": "LaGdTl6", "space_group": "P4/mmm", "property": "electric field gradients and quadrupole couplings", "method": {"name": "r²SCAN", "program": "dft", "known_error": "In our tests on 74 crystals, none a known magnet or with a U, 83 quadrupole couplings lay typically 10% from the measured ones, but small ones can be far off, and in four salts with nearly degenerate d orbitals Fe's Mössbauer splittings were mostly 1.6 to 3 times too large."}, "notes": ["The gradients are for atoms at rest. Vzz is the tensor's principal value of largest size. A coupling is the size of eQVzz/h, for the isotope's tabulated quadrupole moment Q (Stone, IAEA, INDC(NDS)-0833, 2021). A site's number counts its element's sites in the structure's order.", "Spin–orbit coupling is left out, which can move the gradients at and beside Gd and Tl. In our tests it moved some heavy elements' by next to nothing, and Bi's in Bi₂Se₃ by over half.", "The gradient at Gd is less sure than the known error says: in our tests on three metals, Gd's was 0.4 to 1.6 times the measured one.", "We haven't compared a gradient at Tl1, Tl2 and Tl3 with measurement, so the known error doesn't cover it.", "The gradients are those of the magnetic state, whose order, uneven filling of the orbitals or slight distortion can give a site a gradient or an asymmetry that the structure's symmetry forbids. Where it makes a site's atoms differ, the largest is given. An NQR line leaves out the hyperfine field of that order, which would split it.", "The remaining notes are on the crystal's structure and ground state.", "r²SCAN can choose the wrong magnetic order in a metal."], "caution": "Some of these results are doubtful; see the notes after them.", "values": {"sites": {"La": {"Vzz_1e21_V_per_m2": 1.36, "asymmetry": 0.0, "Vzz_axis": "along c", "isotope": "139La", "quadrupole_coupling_size_MHz": 6.78, "highest_NQR_line_MHz": 1.45}, "Gd": {"Vzz_1e21_V_per_m2": -1.74, "asymmetry": 0.0, "isotope": "155Gd", "quadrupole_coupling_size_MHz": 53.4, "highest_NQR_line_MHz": 26.7}, "Tl1": {"Vzz_1e21_V_per_m2": 28.1, "asymmetry": 0.0}, "Tl2": {"Vzz_1e21_V_per_m2": 27.7, "asymmetry": 0.0}, "Tl3": {"Vzz_1e21_V_per_m2": 28.1, "asymmetry": 0.0}}}, "structure": {"cell": {"a": 4.806, "c": 9.612}, "sites": [["La", "1a", 0, 0, 0], ["Gd", "1b", 0, 0, 0.5], ["Tl", "1c", 0.5, 0.5, 0], ["Tl", "1d", 0.5, 0.5, 0.5], ["Tl", "4i", 0, 0.5, 0.2557]], "relaxed_in": "r²SCAN", "starting_structure": "a guess, made by putting other elements into another crystal's structure, and relaxing or resizing it with learned potentials"}, "ground_state": {"method": "r²SCAN", "program": "dft", "energy_above_hull_meV_per_atom": 0, "magnetic_order": "antiferromagnetic"}, "notes_on_the_results": {"notes": ["At La, a coarser mesh of k-points changes the gradient by 7%.", "At Gd, Tl1, Tl2 and Tl3, a coarser mesh of k-points may change the gradient by up to a quarter, or by 0.04 × 10²¹ V/m² where it is small."]}, "run_times": {"this_property": ["r²SCAN single point with electric field gradients, 2 runs (16 atoms, spin-polarised): 14 s (200 k-points) and 76 s (512 k-points) on 16 vCPUs."]}}